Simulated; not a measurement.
{"formula": "Ca3RuC4", "space_group": "C2/m", "property": "optical response and colour of a metal", "method": {"name": "r²SCAN", "program": "dft", "known_error": "In our tests on 21 metals, its reflectance near 633 nm missed the measured one by 4 percentage points in the median, but by 19 to 28 in copper, TiN and AuAl₂, and in an earlier test by 38 in VN."}, "notes": ["The spectrum is that of independent particles, without local fields or spin–orbit coupling. The free electrons' damping isn't calculated, but taken as 0.1 eV. The transitions between bands are smeared by 0.1 eV, and their lifetimes, which would smooth peaks and dips, are left out."], "caution": "Some of these results are doubtful; see the notes after them.", "structure": {"cell": {"a": 15.507, "b": 3.565, "c": 4.746, "beta": 104.17}, "sites": [["Ca", "2a", 0, 0, 0], ["Ca", "4i", 0.1685, 0, 0.7143], ["Ru", "2d", 0, 0.5, 0.5], ["C", "4i", 0.338, 0, 0.8326], ["C", "4i", 0.3968, 0, 0.6825]], "relaxed_in": "r²SCAN", "starting_structure": "a calculated one from the Open Quantum Materials Database"}, "values": {"unscreened_plasma_energy_of_free_electrons_eV": null, "polarisation_of_plasmon_and_onset": "none, as they are those of the mean ε", "lowest_plasmon_eV": null, "interband_onset_eV": 0.64, "reflectance_percent": {"450 nm": 39, "550 nm": 39, "633 nm": 39, "650 nm": 40}, "permittivity_at_633_nm": {"ε1": 11, "ε2": 9.5}, "interband_ε2": {"0.5 eV": 0.11, "0.75 eV": 5.9, "1 eV": 18, "1.25 eV": 13, "1.5 eV": 15, "2 eV": 10, "3 eV": 10, "5 eV": 3.4}, "colour_CIELAB": {"L*": 69, "a*": 0, "b*": 0, "C*": 0}, "sunlight_absorbed_by_an_opaque_piece_percent": 58, "daylight_through_a_10_nm_film_percent": 41, "width_of_hyperbolic_range_eV": 0.0, "absorption_of_a_small_sphere_in_water_um2_per_um3": {"400 to 700 nm": 18, "700 to 1350 nm": 5.4}, "mean_interband_ε2_from_800_to_2500_nm": 11}, "ground_state": {"method": "r²SCAN", "program": "dft", "energy_above_hull_meV_per_atom": 65, "magnetic_order": "none"}, "notes_on_the_results": {"notes": ["A reflectance is a flat surface's at normal incidence, and the colour is that of its mirror reflection in daylight. They and ε are means over polarisations. The film is free-standing, and the sunlight is AM1.5G. The sphere is far smaller than the wavelength, and a value for a range is a mean over photon energy.", "The crystal is so anisotropic that the film is calculated from the whole tensor of ε, and not from its mean. The film's value is the daylight that passes through flat grains which are much wider than the wavelength, averaged over all their orientations, for unpolarised light that falls face on. A single crystal 10 nm thick would pass 31 to 53%, depending on its orientation. A film whose grains are far smaller than its thickness would pass 36%, by Bruggeman's effective medium. We haven't tested either model of the grains against a measured film, and grains of a size between them can give a value outside both.", "In this method it is a semimetal, whose few free carriers depend on how the Fermi level is smeared. Their plasma energy comes out about 0.6 eV, which is too rough to count as a value, and the plasmon gets none either.", "Up to 8 eV, the mean ε₂ of the transitions between bands has local peaks of 18 at 1.0 eV, 15 at 2.4 eV and 4.6 at 5.6 eV. It first reaches 1 at 0.64 eV.", "At 633 nm, by axis, ε is −1.8 + 6.3i along b, 7.0 + 3.9i at 30° from c and 28 + 18i at 16° from a. Depending on the polarisation, the reflectance runs from 24 to 51%, a contrast of 27 points.", "Between 0.5 and 5 eV, a small sphere of it in water absorbs with its most prominent peak at 4.02 eV, where its cross-section for each volume is 64 μm² per μm³ and ε is −2.8 + 3.3i for the polarisation that absorbs most. The sphere's plasmon needs ε₁ near −3.5 and a small ε₂.", "From 2.64 eV to 5.03 eV, ε₁ is negative for one polarisation and positive for another, and that is the widest of several such stretches. But to count as hyperbolic it has to be larger in size than ε₂ in both, and no such range is 0.05 eV wide. Within that stretch it comes nearest at 3.96 eV, where ε is −3.6 + 3.6i at 22° from a and 2.2 + 2.6i along b.", "The remaining notes are on the crystal's structure and ground state.", "The ground state's bands, in r²SCAN, touch or overlap only slightly, and that functional can close a real gap."]}, "run_times": {"this_property": ["r²SCAN single point with independent-particle optics (8 atoms, 480 k-points, 59 empty bands): 21 min on 4 vCPUs (AMD EPYC)."]}}